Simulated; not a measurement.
{"material": "amorphous SiO₂/largely crystalline HfO₂ with an oxide layer of 50% B and 50% Ce", "family": "dipole layers between amorphous silica and largely crystalline hafnia", "design": {"dopant": "B", "codopant": "Ce", "share": 50}, "added_cations_1e14_per_cm2": {"B": 3.63, "Ce": 3.63}, "method": "Learned potentials made this structure. NEP89 quenched the two films, and PET-MAD relaxed them, and then, with every mass set to 25 u, melted the middle of the stack at 5000 K, held it at 3200 K for 4.5 ps, cooled it to 1400 K in 9 ps and then to 100 K, and relaxed it. r²SCAN at 500 eV (PAW, Γ point, dipole correction) then relaxed it for up to 12 steps, towards 0.12 eV/Å. Atoms tagged 0 stayed where the potentials put them, and those tagged 2 moved as one body. The undoped stacks' and crystalline oxides' values were calculated beforehand in the DFT code, with the same PAW files. A threshold shift is the vacuum step of a blank, which is the same stack with a layer of HfO₂, less this stack's.", "check_against_measurements": "This method missed its check: for six elements, differences between mean shifts were 0.32 V off, where 0.25 was allowed and predicting no change gives 0.44. That supports a large change's direction, and not its size. The other quantities are unchecked. No measured shift was compared for B. No measured shift was compared for Ce.", "limits": "There is no silicon channel, gate metal or fixed charge, and the layer was put at the interface by hand. The potentials have no explicit long-range electrostatics. PET-MAD's energies favour large dipoles more than r²SCAN's do, so it probably exaggerates differences between layers. The slab's free faces can set its gap. The melt's height is fixed by an assumed volume for each oxide, which the added thickness mostly repeats.", "note": "This is one small glass. Its step scatters from glass to glass by 0.6 to 1.2 V, depending on the layer, so only the mean of many is a prediction. A state's shares are as the DFT code divides it among the atoms, and another division would give other shares.", "zero_of_the_shifts": "The blank only adds HfO₂ to HfO₂, which should shift nothing, yet its vacuum step lies 0.26 ± 0.05 V from that of the stack with no layer, for an unknown cause. So the zero of these shifts is unsure by about that much, and those from the blank were mostly more negative than the measured ones.", "threshold_shift_of_all_cells_V": {"mean": -0.518, "standard_error": 0.064, "cells": 124, "mean_from_the_stack_with_no_layer": -0.257}, "r2SCAN": {"vacuum_step_hafnia_less_silica_eV": -0.609, "slab_gap_eV": 0.22, "highest_filled_state_shares": {"O": 0.94, "Si": 0.0, "Hf": 0.04, "Ce": 0.0, "B": 0.01}, "lowest_empty_state_shares": {"O": 0.03, "Si": 0.0, "Hf": 0.0, "Ce": 0.97, "B": 0.0}, "threshold_shift_V": -0.94, "largest_force_left_eV_per_angstrom": 0.112, "dopants": {"B": {"effective_coordination_number": 2.97, "oxygen_bond_angstrom": 1.372, "share_of_its_oxygens_on_Si": 0.5, "share_of_its_oxygens_on_Hf": 0.42}, "Ce": {"effective_coordination_number": 4.72, "oxygen_bond_angstrom": 2.205, "share_of_its_oxygens_on_Si": 0.53, "share_of_its_oxygens_on_Hf": 0.53}}, "Si_O_Si_bridges": 39, "oxygens_on_one_Si": 18, "O_O_bonds": 0}, "structure_from_the_learned_potentials": {"cell_angstrom": [10.5, 10.5, 29.0], "elements": "O O Si O O O O O O O Si O O O Si Si O O Si Si O O Si Si O O Si O Si Si O Si Si Si Si Si O Si Si O Si O Si O O O O O Si O O O O O O Si O O O O O O O Si O O Si O O O O O Hf O O Hf O O O O O Hf Hf Hf O Hf O O O O Hf O O O Hf O O Hf Hf O O O O O O O Hf O O O Hf Hf Hf O O O O O O O O Hf O O O Hf Hf Hf O Hf O Hf O O Hf O O O O Hf Hf Hf O O Ce O B B O O Ce Ce O O O B O O O O O O Ce O B O", "tags": "0101110100101101000010010111110001110000000001010000111101111101111110002112122122111122222122111122112112122111211221212211211212222112112212211111111111111111111111", "positions_angstrom": [[8.918, 8.432, 8.293], [1.843, 7.172, 10.23], [9.775, 1.052, 7.059], [7.92, 10.021, 10.087], [7.922, 7.653, 16.966], [5.747, 0.547, 10.997], [4.837, 8.443, 7.891], [7.648, 7.314, 10.331], [6.283, 1.078, 8.507], [0.777, 1.049, 6.472], [3.942, 3.261, 16.205], [5.702, 6.305, 5.462], [1.223, 9.849, 9.773], [4.448, 6.662, 9.781], [7.134, 6.383, 6.335], [1.057, 8.514, 10.716], [3.78, 4.45, 5.208], [2.109, 9.531, 5.347], [1.842, 8.138, 6.188], [5.511, 2.351, 7.861], [6.988, 8.391, 14.602], [2.535, 3.349, 7.161], [4.111, 5.93, 5.858], [7.855, 3.848, 10.247], [6.579, 3.515, 7.638], [9.933, 8.356, 10.775], [0.632, 0.882, 9.803], [3.655, 2.727, 17.714], [7.745, 7.154, 15.426], [8.59, 8.538, 9.863], [4.159, 5.885, 7.482], [8.142, 3.76, 7.36], [2.794, 3.078, 8.73], [1.772, 8.643, 13.836], [3.01, 5.959, 10.283], [1.062, 3.471, 14.798], [8.94, 2.442, 6.76], [2.239, 0.499, 6.045], [9.228, 8.556, 6.702], [8.087, 7.658, 5.933], [5.133, 6.892, 8.325], [8.111, 5.044, 6.335], [3.501, 2.99, 5.897], [4.367, 2.756, 8.93], [4.866, 2.257, 6.387], [1.529, 8.95, 12.24], [2.849, 6.98, 5.539], [6.504, 4.803, 10.25], [3.508, 9.333, 8.22], [3.264, 0.193, 7.326], [6.653, 6.576, 7.877], [2.259, 8.384, 7.757], [5.012, 4.547, 16.406], [3.336, 5.752, 11.845], [10.489, 1.056, 11.284], [4.392, 10.165, 11.21], [0.204, 7.961, 6.245], [2.587, 4.565, 9.518], [7.656, 2.242, 10.477], [6.541, 6.416, 12.463], [4.781, 8.828, 12.049], [5.009, 10.074, 16.1], [8.663, 4.085, 8.871], [6.955, 0.831, 9.988], [3.748, 9.803, 9.762], [8.562, 4.838, 11.376], [7.312, 5.951, 11.164], [1.79, 1.976, 9.384], [3.628, 0.578, 12.323], [9.102, 10.183, 6.45], [2.8, 1.732, 5.114], [9.939, 0.973, 8.679], [10.293, 7.986, 23.459], [5.018, 10.094, 20.161], [1.659, 2.629, 19.884], [6.792, 2.738, 23.461], [1.448, 5.2, 20.176], [1.546, 4.032, 23.833], [3.293, 1.263, 22.072], [6.275, 7.45, 19.056], [10.291, 9.238, 21.875], [3.293, 2.737, 23.459], [3.547, 8.712, 16.604], [10.315, 8.998, 19.722], [8.609, 2.598, 20.031], [8.206, 6.548, 18.73], [8.543, 1.592, 23.886], [3.293, 6.514, 22.074], [6.794, 6.513, 22.073], [8.541, 9.281, 23.833], [8.543, 5.401, 22.361], [8.595, 10.463, 20.247], [10.294, 6.516, 22.07], [1.542, 1.59, 23.884], [10.03, 8.583, 16.382], [4.712, 7.138, 16.332], [3.561, 7.648, 18.508], [10.495, 3.64, 19.851], [3.293, 7.987, 23.461], [5.042, 1.591, 23.885], [1.424, 10.326, 20.246], [10.385, 3.521, 15.91], [10.292, 1.264, 22.073], [5.069, 2.53, 19.839], [4.837, 5.14, 14.194], [5.043, 6.841, 23.885], [4.978, 6.113, 18.097], [6.792, 9.236, 21.877], [10.292, 3.988, 21.879], [2.553, 3.306, 15.411], [6.861, 9.167, 19.824], [8.594, 1.157, 18.569], [6.794, 7.986, 23.46], [1.475, 7.854, 19.768], [9.832, 9.983, 17.964], [5.038, 4.032, 23.834], [8.539, 4.033, 23.835], [0.055, 4.693, 18.025], [6.793, 1.264, 22.074], [8.748, 9.943, 15.277], [8.545, 6.84, 23.886], [5.043, 0.151, 22.36], [8.572, 5.155, 20.197], [3.348, 10.221, 18.06], [3.292, 3.987, 21.875], [3.319, 3.7, 19.709], [6.815, 3.697, 19.718], [1.541, 0.151, 22.358], [5.031, 5.107, 20.148], [5.042, 5.401, 22.361], [5.042, 9.281, 23.834], [8.541, 0.152, 22.36], [6.792, 3.986, 21.877], [3.174, 5.134, 18.251], [3.037, 9.219, 19.783], [1.541, 9.282, 23.831], [1.534, 8.349, 16.856], [8.553, 7.97, 20.1], [3.293, 9.236, 21.876], [10.293, 2.737, 23.461], [1.556, 6.434, 18.195], [1.542, 5.402, 22.361], [1.541, 6.841, 23.886], [1.84, 7.048, 14.026], [4.855, 0.39, 14.134], [4.857, 2.122, 15.509], [1.442, 5.954, 14.807], [10.357, 3.566, 17.244], [1.559, 5.908, 16.14], [0.586, 9.446, 14.579], [4.591, 6.917, 13.076], [10.039, 0.568, 13.302], [7.002, 2.345, 18.072], [6.841, 5.091, 18.222], [3.217, 9.103, 14.465], [7.578, 9.665, 14.624], [10.103, 7.3, 18.174], [1.06, 4.883, 14.024], [0.67, 2.166, 13.915], [6.86, 5.784, 15.34], [7.0, 10.318, 18.208], [9.316, 7.156, 15.042], [5.154, 1.062, 18.004], [7.035, 0.162, 13.856], [5.598, 5.221, 15.296], [10.103, 2.436, 17.973]]}, "structure_after_r2SCAN": {"cell_angstrom": [10.5, 10.5, 29.0], "elements": "O O Si O O O O O O O Si O O O Si Si O O Si Si O O Si Si O O Si O Si Si O Si Si Si Si Si O Si Si O Si O Si O O O O O Si O O O O O O Si O O O O O O O Si O O Si O O O O O Hf O O Hf O O O O O Hf Hf Hf O Hf O O O O Hf O O O Hf O O Hf Hf O O O O O O O Hf O O O Hf Hf Hf O O O O O O O O Hf O O O Hf Hf Hf O Hf O Hf O O Hf O O O O Hf Hf Hf O O Ce O B B O O Ce Ce O O O B O O O O O O Ce O B O", "tags": "0101110100101101000010010111110001110000000001010000111101111101111110002112122122111122222122111122112112122111211221212211211212222112112212211111111111111111111111", "positions_angstrom": [[8.918, 8.432, 8.293], [1.771, 7.13, 10.09], [9.775, 1.052, 7.059], [7.883, 10.007, 10.099], [7.725, 7.485, 16.821], [5.696, 0.543, 10.977], [4.837, 8.443, 7.891], [7.626, 7.293, 10.326], [6.283, 1.078, 8.507], [0.777, 1.049, 6.472], [3.731, 3.053, 16.061], [5.702, 6.305, 5.462], [1.197, 9.824, 9.709], [4.431, 6.656, 9.772], [7.134, 6.383, 6.335], [1.022, 8.47, 10.62], [3.78, 4.45, 5.208], [2.109, 9.531, 5.347], [1.842, 8.138, 6.188], [5.511, 2.351, 7.861], [6.805, 8.265, 14.486], [2.535, 3.349, 7.161], [4.111, 5.93, 5.858], [7.843, 3.838, 10.242], [6.579, 3.515, 7.638], [9.896, 8.364, 10.766], [0.635, 0.86, 9.782], [3.4, 2.532, 17.557], [7.554, 6.988, 15.288], [8.553, 8.525, 9.853], [4.159, 5.885, 7.482], [8.142, 3.76, 7.36], [2.794, 3.078, 8.73], [1.62, 8.498, 13.707], [2.975, 5.97, 10.252], [0.868, 3.315, 14.651], [8.94, 2.442, 6.76], [2.239, 0.499, 6.045], [9.228, 8.556, 6.702], [8.087, 7.658, 5.933], [5.133, 6.892, 8.325], [8.111, 5.044, 6.335], [3.501, 2.99, 5.897], [4.367, 2.756, 8.93], [4.866, 2.257, 6.387], [1.547, 8.845, 12.118], [2.849, 6.98, 5.539], [6.49, 4.79, 10.239], [3.508, 9.333, 8.22], [3.264, 0.193, 7.326], [6.653, 6.576, 7.877], [2.259, 8.384, 7.757], [4.798, 4.342, 16.231], [3.24, 5.854, 11.831], [10.446, 0.97, 11.259], [4.365, 10.129, 11.196], [0.204, 7.961, 6.245], [2.585, 4.551, 9.518], [7.638, 2.231, 10.488], [6.525, 6.383, 12.467], [4.778, 8.841, 12.093], [4.847, 9.865, 15.96], [8.663, 4.085, 8.871], [6.922, 0.826, 9.993], [3.716, 9.756, 9.767], [8.542, 4.819, 11.378], [7.296, 5.928, 11.168], [1.791, 1.962, 9.392], [3.548, 0.539, 12.272], [9.102, 10.183, 6.45], [2.8, 1.732, 5.114], [9.939, 0.973, 8.679], [10.045, 7.771, 23.295], [4.784, 9.876, 19.989], [1.409, 2.425, 19.722], [6.545, 2.523, 23.298], [1.194, 4.994, 19.991], [1.298, 3.816, 23.67], [3.045, 1.048, 21.908], [6.058, 7.233, 18.868], [10.043, 9.022, 21.712], [3.045, 2.522, 23.296], [3.345, 8.511, 16.469], [10.086, 8.781, 19.579], [8.371, 2.366, 19.891], [7.993, 6.327, 18.565], [8.295, 1.377, 23.722], [3.045, 6.299, 21.91], [6.546, 6.298, 21.91], [8.294, 9.066, 23.67], [8.295, 5.186, 22.197], [8.355, 10.238, 20.088], [10.046, 6.3, 21.906], [1.294, 1.375, 23.72], [9.858, 8.382, 16.269], [4.476, 6.925, 16.108], [3.36, 7.444, 18.337], [10.237, 3.414, 19.7], [3.045, 7.772, 23.297], [4.795, 1.376, 23.721], [1.187, 10.105, 20.073], [10.19, 3.343, 15.75], [10.044, 1.049, 21.909], [4.825, 2.328, 19.682], [4.747, 4.9, 13.988], [4.796, 6.626, 23.722], [4.76, 5.899, 17.936], [6.544, 9.021, 21.713], [10.044, 3.773, 21.715], [2.365, 3.104, 15.218], [6.626, 8.941, 19.666], [8.347, 0.934, 18.422], [6.546, 7.771, 23.297], [1.258, 7.644, 19.594], [9.613, 9.772, 17.815], [4.791, 3.817, 23.67], [8.292, 3.818, 23.672], [-0.221, 4.484, 17.875], [6.545, 1.049, 21.91], [8.626, 9.762, 15.124], [8.297, 6.625, 23.722], [4.795, -0.064, 22.197], [8.329, 4.931, 20.032], [3.133, 10.018, 17.898], [3.045, 3.772, 21.712], [3.076, 3.491, 19.55], [6.587, 3.489, 19.56], [1.294, -0.064, 22.194], [4.79, 4.906, 19.962], [4.795, 5.186, 22.197], [4.794, 9.066, 23.67], [8.294, -0.063, 22.197], [6.545, 3.771, 21.714], [2.954, 4.925, 18.081], [2.809, 9.014, 19.622], [1.293, 9.066, 23.668], [1.339, 8.185, 16.664], [8.321, 7.745, 19.928], [3.045, 9.02, 21.712], [10.045, 2.522, 23.298], [1.324, 6.19, 18.077], [1.294, 5.186, 22.197], [1.294, 6.626, 23.722], [1.525, 6.925, 13.926], [4.766, 0.186, 14.04], [4.667, 1.908, 15.405], [1.19, 5.798, 14.674], [10.103, 3.363, 17.087], [1.303, 5.713, 16.005], [0.42, 9.364, 14.374], [4.567, 6.848, 13.126], [9.788, 0.4, 13.196], [6.772, 2.143, 17.928], [6.62, 4.876, 18.052], [3.057, 8.916, 14.351], [7.468, 9.494, 14.441], [9.895, 7.094, 18.002], [0.858, 4.716, 13.864], [0.415, 1.995, 13.785], [6.66, 5.626, 15.234], [6.769, 10.104, 18.056], [9.117, 6.999, 14.875], [4.925, 0.866, 17.876], [7.039, -0.007, 13.613], [5.427, 4.994, 15.135], [9.829, 2.221, 17.78]]}, "run_times": ["melt and quench of 2 cells with the learned potential PET-MAD, 64 runs (166 atoms): 3,548 to 6,232 s each on 4 vCPUs (AMD EPYC, Intel Xeon).", "r²SCAN relaxation, 127 runs (166 atoms): 503 to 9,206 s each on 16 vCPUs (AMD EPYC, Intel Xeon).", "HSE06 single point, 4 runs (166 atoms): 653 to 1,732 s each on 16 vCPUs (AMD EPYC, Intel Xeon)."]}